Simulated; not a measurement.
{"formula": "SrGeOSe2", "space_group": "P2_12_12_1", "property": "second-order optical susceptibility", "method": {"name": "r²SCAN perturbation theory to third order, for the electrons at low frequency with the ions held", "program": "The DFT code, with our own scripts for the figures over directions", "known_error": "In our tests on 17 crystals with gaps over 1.5 eV in r²SCAN, a main entry was typically 15% from the one measured with infrared light and at worst 3 times it, in NaNO₂, and small entries were far rougher."}, "notes": ["The response has local fields but no excitons, and keeps r²SCAN's own gap, which is about 2.9 eV on its k-mesh, though a mesh can miss the band edges.", "d is half of χ⁽²⁾, in Voigt's notation with x, y and z along a, b and c. Symmetry, and Kleinman's at low frequency, gives the entries that aren't listed, and all change sign in the inverted crystal.", "A powder's d is Kurtz and Perry's root mean square over orientations, which ignores phase matching. The largest d is a size, without its sign.", "Miller's ratio is the powder's d over the cube of the mean linear susceptibility.", "The remaining notes are on the crystal's structure and ground state.", "The gap in r²SCAN is typically 20 to 30% too narrow, by our tests."], "structure": {"cell": {"a": 4.695, "b": 8.38, "c": 12.666}, "sites": [["Sr", "4a", 0.0816, 0.0668, 0.146], ["Ge", "4a", 0.2325, 0.3393, 0.5671], ["O", "4a", 0.0209, 0.82, 0.0384], ["Se", "4a", 0.0777, 0.2502, 0.7297], ["Se", "4a", 0.079, 0.4132, 0.0324]], "relaxed_in": "r²SCAN", "starting_structure": "a calculated one from the Open Quantum Materials Database"}, "values": {"powder_d_pm_per_V": 1.19, "largest_d_with_pump_and_harmonic_polarised_alike_pm_per_V": 1.62, "light_polarised_for_that_d": "at θ = 55° from z and φ = 45° from x", "d_pm_per_V": {"d14": -1.4}, "refractive_indices_for_light_polarised": {"along a": 2.044, "along b": 2.224, "along c": 2.168}, "miller_ratio_pm_per_V": 0.025}, "ground_state": {"method": "r²SCAN", "program": "dft", "energy_above_hull_meV_per_atom": 0, "magnetic_order": "none"}, "run_times": {"this_property": ["r²SCAN DFPT Raman tensors and χ⁽²⁾ with their ground state (20 atoms, 30 k-points, further k-points of its own for the field's response): 6.1 min on 16 vCPUs (AMD EPYC)."]}}